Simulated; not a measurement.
{"formula": "Cr2Ni5Ru", "space_group": "Immm", "property": "orbital make-up of the electronic states", "method": {"name": "r²SCAN, with Löwdin's projections of the states", "program": "our DFT code", "known_error": "In our tests on 61 crystals, our DFT code and VASP agreed within 0.05 eV on a centre and 1 point on a share nine times in ten, but another choice of orbitals often changes a share by 10 to 60% of itself, and typically moves a centre by 0.1 eV, or by 0.3 for an early metal's d and 0.7 for a metal's p."}, "notes": ["Our DFT code projects the states on free atoms' orbitals, made orthogonal by Löwdin's method, and our own script averages over energy, so counts and shares are approximate.", "A shell's centre is the mean energy of the middle 80% of its filled states, over all its element's atoms, and its marks are the means around their 10% and 90% points. Its count includes its share of the bonds, so a formally empty shell has one too.", "Energies are from the Fermi level, and states are counted down to −12 eV, or −17 for Cr 3d. A shell may have gaps between its marks, so its centre is a mean and needn't be a level. Weight in a distant band can pull a mark far out, and the centre too.", "Densities of states are of both spins, and are converged to about 5%, except beside narrow peaks and in dips. Those at the Fermi level are averaged over about 0.1 eV, so beside a steep edge they take in its tail.", "The rest of the states lies in shells that aren't named, such as most elements' outer s, or in no orbital, as between the atoms. Most metals' empty p shells aren't projected on, so their neighbours' counts and shares take in part of that weight.", "The remaining notes are on the crystal's structure and ground state.", "r²SCAN puts the magnetic metals Cr, Fe and Co too low in energy beside many of their compounds, so one that has been made can seem unstable, most of all where that element is among its competing phases.", "r²SCAN can give a metal moments that are too large, or that the real one lacks, and can choose the wrong order."], "caution": "The crystal's structure or ground state is in some doubt; see the notes after the results.", "structure": {"cell": {"a": 5.033, "b": 5.05, "c": 7.32}, "sites": [["Cr", "2a", 0, 0, 0], ["Cr", "2d", 0.5, 0, 0.5], ["Ni", "2b", 0, 0.5, 0.5], ["Ni", "8k", 0.25, 0.25, 0.25], ["Ru", "2c", 0.5, 0.5, 0]], "relaxed_in": "r²SCAN", "starting_structure": "a calculated one from the Alexandria database"}, "values": {"filled_shells": {"Cr 3d": {"electrons_per_atom": 5.1, "centre_eV": -2.24, "lower_mark_eV": -4.5, "upper_mark_eV": -0.5}, "Ni 3d": {"electrons_per_atom": 8.8, "centre_eV": -2.3, "lower_mark_eV": -4.1, "upper_mark_eV": -0.8}, "Ru 4d": {"electrons_per_atom": 7.3, "centre_eV": -3.34, "lower_mark_eV": -5.3, "upper_mark_eV": -0.9}}, "states_at_the_fermi_level_per_eV_per_atom": 0.96, "mean_states_per_eV_per_atom_in_ranges_from_the_fermi_level": {"−1.5 to 0 eV": 1.52, "−0.3 to 0 eV": 0.9, "0 to 0.3 eV": 0.89, "0 to 1.5 eV": 0.69}, "shares_at_the_fermi_level_percent": {"Ni 3d": 54, "Cr 3d": 23, "Ru 4d": 12, "the rest": 11}, "states_at_the_fermi_level_per_eV_per_atom_of_its_element": {"Cr 3d": 0.88, "Ni 3d": 0.84, "Ru 4d": 0.96}}, "ground_state": {"method": "r²SCAN", "program": "our DFT code", "energy_above_hull_meV_per_atom": 52, "magnetic_order": "ferrimagnetic"}, "notes_on_the_results": {"notes": ["Within 1.5 eV of the Fermi level the density of states, per eV and atom and averaged over about 0.1 eV, is highest (2.23) at the lower end of that range. Within 1.5 eV of the Fermi level it is lowest (0.47) at +1.00 eV.", "The remaining notes are on the crystal's structure and ground state.", "The ground state leaves out spin–orbit coupling, which is strong on Ru, and can change or remove the moments, and with them the order and any gap."]}, "run_times": {"this_property": ["Our DFT code, r²SCAN single point with density of states (8 atoms, 10×10×10 k-mesh, 18×18×18 k-mesh for the density of states, spin-polarised): 1.9 min on 16 vCPUs (Intel Xeon)."]}}